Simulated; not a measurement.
{"series": "Loss of OEt from MCp2(OEt) as a radical, in the gas", "what_changes": "the central atom, M", "about": "These values are gathered from the members' own records, and the series may have further members that aren't given here. A pair of members is compared in the methods that have both. The methods disagree on it if two put it in opposite orders, each by more than any stated margin, and it's otherwise too close to tell if one is within that margin. Signs are counted likewise. A percentage is null where the mean size is within the margin. Agreement between methods doesn't show that they're right.", "quantities": [{"quantity": "the reaction's enthalpy at 298 K, in kJ/mol", "methods_and_checks": ["Single points, in Gaussian bases, on PBE0-D3(BJ) structures, with shared vibrational and spin–orbit terms. CCSD(T) is in a triple-zeta basis, with MP2's correction to quadruple zeta. A member may never have been made. The check that follows covers only the members that are marked as within it. On 30 measured transition metals' bond enthalpies (nearly all to F, Cl or methyl, and none of them to Zr or Hf), ωB97M-V is off by a mean of 18 kJ/mol (4.8%), and passes the marks that were set beforehand."], "members": [{"member": "ScCp2(OEt)", "note": "ωB97M-V's reaction energy is 31 kJ/mol below CCSD(T)'s 478 (both electronic), so the main value is unsure.", "ωB97M-V": 429.6, "PBE0-D3(BJ)": 415.8, "r²SCAN-D4": 424.9, "ωB97M(2)": 451.5, "CCSD(T)": 460.2}, {"member": "YCp2(OEt)", "note": "The DFT code warned of YCp2 in CCSD(T) (large singles), so that method's value is less sure.", "ωB97M-V": 481.3, "PBE0-D3(BJ)": 456.8, "r²SCAN-D4": 457.5, "ωB97M(2)": 476.6, "CCSD(T)": 487.6}, {"member": "LaCp2(OEt)", "note": "CCSD(T) is unsure for LaCp2, whose T1 diagnostic is 0.070.", "ωB97M-V": 474.4, "PBE0-D3(BJ)": 445.0, "r²SCAN-D4": 443.7, "ωB97M(2)": 468.8, "CCSD(T)": 478.2}], "agreement": {"margin": 4.0, "all methods": {"on_each_member's_sign": {"agree": 3, "disagree": 0}, "on_each_pair's_order": {"agree": 3, "disagree": 0}}, "PBE0-D3(BJ) against ωB97M-V": {"on_each_member's_sign": {"agree": 3, "disagree": 0}, "on_each_pair's_order": {"agree": 3, "disagree": 0}, "mean_difference": -22.6, "mean_absolute_difference_as_percent_of_the_mean_size": 4.9, "mean_absolute_difference_in_changes_between_members_as_percent_of_their_mean_size": 30.2}, "r²SCAN-D4 against ωB97M-V": {"on_each_member's_sign": {"agree": 3, "disagree": 0}, "on_each_pair's_order": {"agree": 3, "disagree": 0}, "mean_difference": -19.7, "mean_absolute_difference_as_percent_of_the_mean_size": 4.3, "mean_absolute_difference_in_changes_between_members_as_percent_of_their_mean_size": 50.3}, "ωB97M(2) against ωB97M-V": {"on_each_member's_sign": {"agree": 3, "disagree": 0}, "on_each_pair's_order": {"agree": 3, "disagree": 0}, "mean_difference": 3.87, "mean_absolute_difference_as_percent_of_the_mean_size": 2.3, "mean_absolute_difference_in_changes_between_members_as_percent_of_their_mean_size": 53.2}, "CCSD(T) against ωB97M-V": {"on_each_member's_sign": {"agree": 3, "disagree": 0}, "on_each_pair's_order": {"agree": 3, "disagree": 0}, "mean_difference": 13.6, "mean_absolute_difference_as_percent_of_the_mean_size": 2.9, "mean_absolute_difference_in_changes_between_members_as_percent_of_their_mean_size": 51.8}}}, {"quantity": "the length of the bond that breaks, in Å", "methods_and_checks": ["Relaxed in PBE0-D3(BJ), in the DFT code. On 33 measured gas-phase bond lengths, PBE0-D3(BJ) is off by a mean of 0.009 Å (0.5%), and passes the marks that were set beforehand."], "members": [{"member": "ScCp2(OEt)", "PBE0-D3(BJ)": 1.888}, {"member": "YCp2(OEt)", "PBE0-D3(BJ)": 2.015}, {"member": "LaCp2(OEt)", "PBE0-D3(BJ)": 2.13}]}]}